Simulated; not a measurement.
{"formula": "Li2RhGe2", "space_group": "R-3m", "property": "electric field gradients and quadrupole couplings", "method": {"name": "r²SCAN", "program": "dft", "known_error": "In our tests on 74 crystals, 83 quadrupole couplings of various elements lay typically 10% from the measured ones, and within 25% four times in five, though small ones can be far off."}, "notes": ["The gradients are for atoms at rest. Vzz is the tensor's principal value of largest size. A coupling is the size of eQVzz/h, for the isotope's tabulated quadrupole moment Q (Stone, IAEA, INDC(NDS)-0833, 2021)."], "caution": "Some of these results are doubtful; see the notes after them.", "structure": {"cell": {"a": 4.161, "c": 13.652}, "sites": [["Li", "6c", 0, 0, 0.1996], ["Rh", "3a", 0, 0, 0], ["Ge", "6c", 0, 0, 0.4011]], "relaxed_in": "r²SCAN", "starting_structure": "a guess, made by putting other elements into another crystal's structure, and relaxing or resizing it with learned potentials"}, "values": {"sites": {"Li": {"Vzz_1e21_V_per_m2": -0.07, "asymmetry": 0.0, "Vzz_axis": "along c (along its bonds to Ge and Rh)", "isotope": "7Li", "quadrupole_coupling_size_MHz": 0.069, "highest_NQR_line_MHz": 0.035}, "Rh": {"Vzz_1e21_V_per_m2": 1.74, "asymmetry": 0.0}, "Ge": {"Vzz_1e21_V_per_m2": 11.0, "asymmetry": 0.0, "isotope": "73Ge", "quadrupole_coupling_size_MHz": 52.3, "highest_NQR_line_MHz": 8.71}}}, "ground_state": {"method": "r²SCAN", "program": "dft", "energy_above_hull_meV_per_atom": 0, "magnetic_order": "none"}, "notes_on_the_results": {"notes": ["At Rh and Ge, a coarser mesh of k-points may change the gradient by up to a quarter, or by 0.04 × 10²¹ V/m² where it is small."]}, "run_times": {"this_property": ["r²SCAN single point with electric field gradients (5 atoms, 6,400 k-points): 17 s on 16 vCPUs (Intel Xeon).", "r²SCAN single point with electric field gradients (5 atoms, 2,700 k-points): 22 s on 4 vCPUs (Intel Xeon).", "Together these used 6.0 vCPU-minutes."]}}